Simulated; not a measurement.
{"conductor": "IrAl (CsCl type)", "space_group": "Pm-3m (221)", "shape": "a free-standing (110) film", "atoms_in_the_bare_cut's_repeat": "AlIr", "nominal_thickness_nm_at_r²SCAN's_lattice": 0.21, "series": ["The (110) films of IrAl (CsCl type)"], "about": "The ballistic conductance counts the channels that are open along the current, with the atoms at rest. It's the most that this perfect periodic structure could pass, with ideal contacts, and isn't a resistivity: a real line conducts far less once it's longer than a mean free path, and roughness can scatter its surface's states most.", "method": "Plane-wave PAW DFT in VASP, in r²SCAN, PBEsol and RPBE, at 450 eV, with the datasets Al and Ir, about 15 Å of vacuum and no dipole correction. The structure is r²SCAN's, and in PBEsol and RPBE it's scaled evenly to that method's own bulk volume, without being relaxed again. The self-consistent run, which gives the work function, has a Gaussian smearing of 0.06 eV, and k-points that span 60 Å or more. In its fixed potential we took the bands and their slopes at 1740 k-points in r²SCAN, on a mesh that is 4 times as fine near the Fermi level. Our own script then continued each level linearly across its cell of that mesh, found the chemical potential at 300 K, and averaged the number of open channels over the electrons' energies. The bulk's values are calculated likewise, along the same direction. The nominal thickness is that of a layer that holds the conductor's atoms at the bulk's mean volume for an atom. The excess energy is at 0 K, over as much of the bulk crystal as its atoms make. 1 fΩ m² is 10⁻¹⁵ Ω m², and one quantum is 77.5 µS.", "structure_found_by": "It's a flat cut through the crystal. It keeps r²SCAN's bulk lattice along its plane, in the shortest repeat. PBEsol relaxed all its atoms, both as cut and from a shaken start with no symmetry. The shaken one ended no lower, to within 3 meV, so r²SCAN then relaxed the other. Longer repeats and other packings weren't searched, so it needn't be the lowest form, and a real film might reconstruct or break up. r²SCAN's relaxation has 0.1 eV of smearing, and k-points that span 40 Å or more. With those it also tried a start with parallel moments. The cell is 0.061 eV lower with moments, so it was relaxed again with them, and the other methods start from those. Each method's final run also started from larger moments, whose state is taken, with no further relaxation, if it's over 3 meV lower. Another magnetic order may be lower still.", "tests": "Our sums gave free electrons' exact conductance within 1% in one, two and three dimensions, but they can miscount at a node or a small gap, usually upwards, unless the mesh there is very fine. Several metals' bulk conductances are within about 1% of those that a second code, our DFT code, gave by another method, and CoSi's and CuAl2's within 3%. A finer mesh moved most tested bulks' by at most about 1%. In seven films, of Cu, Ru, Mo, NiAl, MoP, CoSi and NbAs, a cutoff of 600 eV, 5 Å more vacuum, denser k-points or a finer mesh for the bands moved r²SCAN's conductance by at most 1.1%, its excess energy by 0.4% and its work function by 0.03 eV (0.7%). ", "lab_check": "The conductance hasn't been checked against measurements. The work functions missed our check, on 24 clean faces of ten elements, in films of 1.5 nm or more, against Derry, Kern and Worth's recommended values (as arXiv:1902.07811 quotes them). On average r²SCAN's were 0.28 eV (5.9%) off, PBEsol's 0.20 eV (4.2%) and RPBE's 0.41 eV (8.7%), mostly too low, where our mark was 5%. Their changes between faces were 38 to 43% off, against a mark of 35%, though about 89% had the right sign.", "doubts": ["Some of these results are doubtful; see the notes after them."], "results": {"r²SCAN": {"ballistic_conductance_along": {"[001]": {"in_quanta_of_2e2_over_h_per_nm_of_width": 3.94, "per_area_of_the_cross_section_per_fOhm_m2": 1.44, "the_bulk's_per_fOhm_m2": 0.322, "over_the_bulk's": 4.47, "quanta_with_the_chemical_potential_shifted_by_eV": {"-0.2": 3.94, "-0.1": 3.93, "+0.1": 3.88, "+0.2": 3.77}, "percent_in_the_up_spin": 25, "conductivity_over_the_bulk's_if_all_states_had_one_lifetime": 2.85}, "[1-10]": {"in_quanta_of_2e2_over_h_per_nm_of_width": 3.9, "per_area_of_the_cross_section_per_fOhm_m2": 1.43, "the_bulk's_per_fOhm_m2": 0.306, "over_the_bulk's": 4.67, "quanta_with_the_chemical_potential_shifted_by_eV": {"-0.2": 4.09, "-0.1": 4.02, "+0.1": 3.82, "+0.2": 3.84}, "percent_in_the_up_spin": 47, "conductivity_over_the_bulk's_if_all_states_had_one_lifetime": 5.96}}, "density_of_states_at_the_chemical_potential_per_eV_and_atom_of_the_conductor": 0.864, "the_bulk's_density_of_states": 0.181, "work_function_eV": 5.22, "excess_energy_eV_per_atom": 1.821, "excess_energy_per_nominal_surface_J_m2": 2.3, "moments_in_the_atoms'_spheres_muB": {"least": -0.02, "most": 0.71, "sum": 0.69}}, "PBEsol": {"lengths_scaled_by": 0.9989, "ballistic_conductance_along": {"[001]": {"in_quanta_of_2e2_over_h_per_nm_of_width": 5.23, "per_area_of_the_cross_section_per_fOhm_m2": 1.91, "the_bulk's_per_fOhm_m2": 0.343, "over_the_bulk's": 5.59, "quanta_with_the_chemical_potential_shifted_by_eV": {"-0.2": 5.42, "-0.1": 5.34, "+0.1": 4.71, "+0.2": 3.34}, "percent_in_the_up_spin": 39, "conductivity_over_the_bulk's_if_all_states_had_one_lifetime": 3.56}, "[1-10]": {"in_quanta_of_2e2_over_h_per_nm_of_width": 4.09, "per_area_of_the_cross_section_per_fOhm_m2": 1.5, "the_bulk's_per_fOhm_m2": 0.321, "over_the_bulk's": 4.67, "quanta_with_the_chemical_potential_shifted_by_eV": {"-0.2": 4.26, "-0.1": 4.2, "+0.1": 3.91, "+0.2": 3.71}, "percent_in_the_up_spin": 50, "conductivity_over_the_bulk's_if_all_states_had_one_lifetime": 5.22}}, "density_of_states_at_the_chemical_potential_per_eV_and_atom_of_the_conductor": 1.22, "the_bulk's_density_of_states": 0.194, "work_function_eV": 5.51, "excess_energy_eV_per_atom": 1.883, "excess_energy_per_nominal_surface_J_m2": 2.39, "moments_in_the_atoms'_spheres_muB": {"least": 0.0, "most": 0.34, "sum": 0.34}}, "RPBE": {"lengths_scaled_by": 1.0122, "ballistic_conductance_along": {"[001]": {"in_quanta_of_2e2_over_h_per_nm_of_width": 4.1, "per_area_of_the_cross_section_per_fOhm_m2": 1.48, "the_bulk's_per_fOhm_m2": 0.345, "over_the_bulk's": 4.3, "quanta_with_the_chemical_potential_shifted_by_eV": {"-0.2": 5.25, "-0.1": 4.98, "+0.1": 3.92, "+0.2": 3.44}, "percent_in_the_up_spin": 24, "conductivity_over_the_bulk's_if_all_states_had_one_lifetime": 2.73}, "[1-10]": {"in_quanta_of_2e2_over_h_per_nm_of_width": 3.89, "per_area_of_the_cross_section_per_fOhm_m2": 1.41, "the_bulk's_per_fOhm_m2": 0.321, "over_the_bulk's": 4.38, "quanta_with_the_chemical_potential_shifted_by_eV": {"-0.2": 4.18, "-0.1": 4.06, "+0.1": 3.81, "+0.2": 3.77}, "percent_in_the_up_spin": 46, "conductivity_over_the_bulk's_if_all_states_had_one_lifetime": 5.22}}, "density_of_states_at_the_chemical_potential_per_eV_and_atom_of_the_conductor": 1.06, "the_bulk's_density_of_states": 0.21, "work_function_eV": 5.15, "excess_energy_eV_per_atom": 1.549, "excess_energy_per_nominal_surface_J_m2": 1.91, "moments_in_the_atoms'_spheres_muB": {"least": -0.01, "most": 0.61, "sum": 0.6}}, "PBEsol+SOC": {"no_result": "It's magnetic in PBEsol, and we added spin–orbit coupling only where there are no moments."}}, "agreement_on_the_conductance_per_area": {"[001]": {"range_across_methods_as_percent_of_their_mean": 29, "it_is": "above the bulk's in every method"}, "[1-10]": {"range_across_methods_as_percent_of_their_mean": 6, "it_is": "above the bulk's in every method"}}, "inside_the_film": {"about": "In r²SCAN. The shares of the conductance along [001] weigh each state by its projections on the atoms' spheres, which favour d orbitals.", "layers": 1, "percent_of_the_conductance_by_layer_from_the_top": [["AlIr", 100.0]]}, "structure_in_r²SCAN": {"repeat_A": [[2.994, 0.0, 0.0], [0.0, 4.2342, 0.0]], "currents'_directions": {"[001]": [1.0, 0.0, 0.0], "[1-10]": [0.0, 1.0, 0.0]}, "atoms_A": [["Al", 1.497, 2.117, 7.5], ["Ir", 0.0, 0.0, 7.5]], "their_moments_muB": [-0.02, 0.7]}, "notes_on_the_results": {"doubts": ["It has moments in r²SCAN, unlike the bulk in these runs. r²SCAN tends to overestimate a metal's moments, so they may be too large or spurious."]}, "run_times": ["r²SCAN relaxation of a bulk crystal, in VASP, 2 runs (2 atoms): 14 to 30 s each on 16 vCPUs (AMD EPYC, Intel Xeon).", "r²SCAN bands of a bulk crystal, in VASP (2 atoms): 259 s on 16 vCPUs (AMD EPYC).", "PBEsol relaxation of a bulk crystal, in VASP, 2 runs (2 atoms): 6 to 9 s each on 16 vCPUs (AMD EPYC, Intel Xeon).", "PBEsol bands of a bulk crystal, in VASP (2 atoms): 107 s on 16 vCPUs (AMD EPYC).", "RPBE relaxation of a bulk crystal, in VASP, 2 runs (2 atoms): 5 to 11 s each on 16 vCPUs (Intel Xeon).", "RPBE bands of a bulk crystal, in VASP (2 atoms): 81 s on 16 vCPUs (AMD EPYC).", "PBEsol bands with spin–orbit coupling of a bulk crystal, in VASP (2 atoms): 202 s on 16 vCPUs (Intel Xeon).", "PBEsol relaxation of a film, in VASP, 2 runs (2 atoms): 14 to 83 s each on 16 vCPUs (AMD EPYC).", "r²SCAN relaxation of a film, in VASP, 2 runs (2 atoms): 37 to 87 s each on 16 vCPUs (AMD EPYC).", "r²SCAN single point of a film, in VASP, 2 runs (2 atoms): 94 to 147 s each on 16 vCPUs (AMD EPYC, Intel Xeon).", "r²SCAN bands of a film, in VASP (2 atoms): 2,131 s on 16 vCPUs (Intel Xeon).", "r²SCAN single point of a bulk crystal, in VASP (2 atoms): 103 s on 16 vCPUs (AMD EPYC).", "PBEsol bands of a film, in VASP (2 atoms): 497 s on 16 vCPUs (AMD EPYC).", "PBEsol single point of a film, in VASP (2 atoms): 87 s on 16 vCPUs (AMD EPYC).", "PBEsol single point of a bulk crystal, in VASP (2 atoms): 40 s on 16 vCPUs (AMD EPYC).", "RPBE bands of a film, in VASP (2 atoms): 543 s on 16 vCPUs (AMD EPYC).", "RPBE single point of a film, in VASP (2 atoms): 49 s on 16 vCPUs (Intel Xeon).", "RPBE single point of a bulk crystal, in VASP (2 atoms): 69 s on 16 vCPUs (AMD EPYC)."]}